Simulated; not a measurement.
{"material": "amorphous Ge₃₈Se₄₀Te₂₂", "nominal_atomic_percent": {"Ge": 38.0, "Se": 40.0, "Te": 22.0}, "how_its_cells_were_made": "A learned potential (a NEP) cooled 6 melts of about 100 atoms (starting temperature 1200 K) at 0.7 K/ps, under 0.3 GPa, and another, PET-MAD, annealed them. VASP, in r²SCAN+rVV10 without spin, then relaxed each glass's atoms and volume at 0 K. The melts were cooled under a load, which was chosen to bring six trial glasses near their measured densities. So fast a quench leaves more disorder than a real glass has, and the composition may really crystallise or unmix.", "cell": "Number 1 of 6. One cell's values scatter about the glass's.", "atoms_in_the_cell": {"Ge": 38, "Se": 40, "Te": 22}, "structure": {"method": "A learned potential's quench, last relaxed in r²SCAN+rVV10 by our DFT code.", "cubic_cell_side_angstrom": 14.621, "positions_angstrom": {"Ge": [[9.58, 3.19, 4.86], [12.52, 6.0, 14.3], [10.97, 12.67, 1.48], [2.2, 3.64, 11.76], [11.49, 3.54, 12.56], [1.97, 10.64, 9.78], [2.85, 2.9, 7.56], [8.99, 11.8, 5.02], [13.8, 3.02, 5.48], [7.48, 10.8, 1.56], [10.49, 2.75, 7.28], [2.52, 12.3, 6.11], [5.94, 7.71, 12.44], [13.03, 6.36, 3.45], [8.06, 14.57, 0.59], [5.5, 4.89, 10.48], [12.64, 13.57, 4.24], [9.5, 6.62, 8.33], [5.02, 1.33, 1.09], [1.99, 0.91, 6.34], [4.31, 8.83, 1.31], [1.55, 4.87, 8.29], [7.37, 4.26, 1.92], [4.34, 9.72, 12.45], [1.6, 1.12, 13.45], [6.09, 3.37, 6.8], [10.53, 0.73, 10.77], [1.76, 6.32, 5.33], [7.23, 10.7, 10.71], [7.69, 3.31, 12.99], [12.26, 9.98, 3.54], [9.64, 11.47, 13.14], [10.07, 12.35, 8.94], [1.13, 7.08, 0.89], [8.78, 5.51, 4.99], [12.68, 10.8, 10.11], [14.4, 12.88, 11.87], [1.64, 9.44, 3.61]], "Se": [[0.33, 8.44, 5.25], [2.03, 12.7, 11.06], [14.6, 6.83, 13.47], [9.91, 10.48, 1.81], [14.36, 5.11, 6.65], [12.48, 2.26, 10.86], [12.53, 3.65, 0.06], [8.62, 12.69, 11.04], [0.67, 4.93, 10.48], [10.41, 14.24, 3.1], [14.25, 14.42, 13.68], [7.57, 6.29, 3.12], [7.75, 4.14, 10.78], [9.11, 2.74, 2.36], [1.07, 2.06, 4.43], [3.8, 8.46, 3.63], [5.13, 11.64, 11.24], [13.15, 11.97, 2.15], [0.5, 5.39, 2.4], [9.68, 2.07, 13.15], [10.64, 9.95, 9.39], [0.53, 9.28, 1.52], [2.34, 8.92, 11.33], [11.66, 7.15, 1.52], [9.26, 1.19, 8.61], [2.52, 6.87, 7.7], [1.27, 3.42, 13.91], [4.02, 3.71, 5.65], [4.28, 4.55, 12.47], [2.34, 1.34, 11.15], [10.9, 13.54, 13.94], [7.27, 9.88, 8.44], [3.42, 6.93, 0.18], [1.78, 11.78, 3.87], [6.68, 8.6, 0.93], [7.7, 5.2, 14.37], [10.98, 4.69, 8.58], [7.37, 12.22, 14.25], [8.02, 8.97, 12.07], [6.29, 14.47, 2.38]], "Te": [[3.69, 10.66, 7.76], [3.66, 10.98, 0.08], [11.09, 6.04, 12.11], [13.4, 10.58, 12.59], [4.98, 2.55, 9.12], [4.11, 14.32, 5.51], [0.58, 13.58, 7.28], [6.18, 1.17, 13.31], [12.68, 1.32, 7.05], [2.85, 14.62, 0.77], [8.01, 9.31, 4.86], [7.71, 12.24, 7.5], [12.12, 3.59, 3.62], [6.3, 11.41, 3.77], [7.3, 1.77, 5.24], [12.67, 13.46, 9.92], [4.82, 3.7, 2.02], [11.78, 11.42, 5.76], [7.1, 5.81, 7.01], [10.37, 7.42, 5.78], [5.48, 7.35, 9.74], [14.47, 10.03, 8.42]]}}, "density": {"method": "The volume that VASP's r²SCAN+rVV10 gave after the learned potential's quench.", "known_error": "It was about 4% under the measured density in 32 chalcogenide glasses and films.", "g_per_cm3": 4.64}, "thermal_conductivity": {"method": "Calculated by the harmonic theory of Allen and Feldman, in r²SCAN+rVV10 without spin, by our plane-wave PAW DFT code. That relaxed the cell's atoms again at its volume, to 0.003 eV/Å, and found its force constants by perturbation theory, at 300 eV and Γ. They were interpolated to 4×4×4 wavevectors, with the long-ranged forces of the Born charges. A mode's diffusivity sums its couplings to the others by the heat flux, and we gave that sum's delta function a Gaussian's standard deviation of 0.37 meV, which is four spacings of the lower half of the modes. The modes have Bose–Einstein statistics, and the structure is frozen at every temperature. Anharmonicity, the long free paths of sound waves, any electrons' heat and a film's interfaces are left out.", "known_error": "It usually reads low, and it failed its check on changes. For about 35 chalcogenide glasses and films at room temperature, it gave a median of about 0.75 of the measured value, and 0.6 to 1.15 for eight in ten. Most bulk selenides read about 0.7, as did Ge₂Sb₂Te₅, the best-measured film, while one laboratory's films and two Te-rich glasses mostly read high. It followed the changes among bulk Ge–Ga–Se glasses, but among like tellurides it did worse than assuming none. Other temperatures are unchecked, and many such glasses soften or crystallise below 600 K.", "at_300_k_w_per_m_k": 0.146, "along_x_y_and_z_at_300_k_w_per_m_k": [0.16, 0.13, 0.148], "by_temperature_w_per_m_k": {"100 K": 0.132, "150 K": 0.14, "200 K": 0.143, "250 K": 0.145, "300 K": 0.146, "400 K": 0.147, "500 K": 0.147, "600 K": 0.148}}, "dielectric_response": {"method": "Perturbation theory in r²SCAN+rVV10 by our DFT code, on one shifted k-point, with the ions' part from the harmonic modes at Γ. One soft mode can dominate that part in a cell.", "known_error": "These weren't checked against measurements, and defect levels in a quenched cell's gap can inflate them. In 99 chalcogenide cells the electronic constant was a median 6% above that of a method in VASP, and the static one 9%. In this cell, the program warned that the k-points may be too few for this response.", "electronic_dielectric_constant": 9.47, "static_dielectric_constant": 14.2, "mean_born_charges_e": {"Ge": 2.25, "Se": -1.61, "Te": -0.96}}, "run_times": ["r²SCAN+rVV10 relaxation, perturbation theory with a field and Allen–Feldman sums in our DFT code (100 atoms): 1,241 s on 16 vCPUs (AMD EPYC)."]}